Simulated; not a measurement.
{"formula": "NaNb3O8", "space_group": "Pmmn", "property": "electronic permittivity and Born charges", "method": {"name": "HSE06 perturbation theory, with the ions held, on the structure from r²SCAN", "program": "dft", "known_error": "In our tests of HSE06 on 19 crystals without moments, the electronic permittivity was typically 2% from the measured one, and at worst 35% too low."}, "notes": ["Those differ slightly, which adds to the error of any difference between the runs, and can by itself fail a check.", "The indices and the reflectance, at normal incidence, hold well below the gap and above the vibrations, and the polarisability is by Clausius and Mossotti's relation. A single permittivity is a mean over directions, and the single index and the reflectance follow from the mean electronic permittivity. The principal indices are listed lowest first, and the birefringence is their spread.", "Tensors have x along a and y in the plane of a and b, and a Born tensor is that of the atom at its site's listed position, with a row for each direction of the field. An element's sites are numbered in the structure's order.", "The structure's stability wasn't tested in HSE06.", "The remaining notes are on the crystal's structure and ground state.", "A real form can lie above another if it is made at high pressure or temperature. DFT can also misrank two forms, as r²SCAN puts rutile above anatase, and hcp Co above bcc.", "In a wide-gap oxide of Ti, V, Nb, Ta, Mo or W, the gap in r²SCAN is typically 0 to 15% below the measured edge of absorption, by our tests."], "caution": "Some of these results are doubtful; see the notes after them.", "values": {"electronic_permittivity": 3.72, "refractive_index": 1.93, "principal_refractive_indices": [1.785, 1.983, 2.01], "birefringence": 0.225, "reflectance_below_the_gap": 0.101, "electronic_polarisability_Å3_per_formula_unit": 19.4, "electronic_permittivity_tensor": [[3.93, 0, 0], [0, 4.04, 0], [0, 0, 3.19]], "born_charges_e": [{"site": "Na", "mean": 1.33, "tensor": [[1.08, 0, 0], [0, 1.33, 0], [0, 0, 1.59]]}, {"site": "Nb1", "mean": 5.69, "tensor": [[6.26, 0, 0], [0, 6.63, 0], [0, 0, 4.18]]}, {"site": "Nb2", "mean": 5.75, "tensor": [[6.47, 0, 0], [0, 6.46, 1.39], [0, 0.04, 4.32]]}, {"site": "O1", "mean": -2.64, "tensor": [[-4.9, 0, 0], [0, -1.51, 0], [0, 0, -1.51]]}, {"site": "O2", "mean": -2.48, "tensor": [[-1.26, 0, 0], [0, -4.64, 0], [0, 0, -1.56]]}, {"site": "O3", "mean": -1.69, "tensor": [[-0.9, 0, 0], [0, -2.05, -1.03], [0, -0.97, -2.13]]}, {"site": "O4", "mean": -2.69, "tensor": [[-5.05, 0, 0], [0, -1.57, -0.25], [0, -0.34, -1.44]]}, {"site": "O5", "mean": -2.32, "tensor": [[-1.1, 0, 0], [0, -3.74, 2.84], [0, 1.55, -2.11]]}]}, "structure": {"origin_choice": 2, "cell": {"a": 3.78, "b": 8.802, "c": 10.251}, "sites": [["Na", "2a", 0.25, 0.25, 0.0693], ["Nb", "2b", 0.25, 0.75, 0.4813], ["Nb", "4e", 0.25, 0.0564, 0.7501], ["O", "2a", 0.25, 0.25, 0.577], ["O", "2a", 0.25, 0.25, 0.8441], ["O", "4e", 0.25, 0.578, 0.8758], ["O", "4e", 0.25, 0.5895, 0.3038], ["O", "4e", 0.25, 0.5924, 0.5943]], "relaxed_in": "r²SCAN", "starting_structure": "a calculated one from the Materials Project"}, "ground_state": {"method": "r²SCAN", "program": "dft", "energy_above_hull_meV_per_atom": 23, "magnetic_order": "none"}, "notes_on_the_results": {"notes": ["The field's k-mesh was a little too coarse. So HSE06's response is corrected by two thirds of the change that r²SCAN shows from that mesh to a converged one, since HSE06's electronic permittivity changed by about that share in our tests. Uncorrected, the mean electronic permittivity is 3.67.", "The remaining notes are on the crystal's structure and ground state.", "The crystal lies 23 meV per atom above another structure of this formula, one built by analogy with a form of LiNb₃O₈, in space group P2_1/c."]}, "run_times": {"this_property": ["HSE06 single point (24 atoms, 8 k-points): 9 s on 16 vCPUs (Intel Xeon).", "HSE06 DFPT permittivity and Born charges with their ground state (24 atoms, 8 k-points): 8.6 min on 16 vCPUs (Intel Xeon).", "r²SCAN DFPT permittivity and Born charges with their ground state (24 atoms, 8 k-points): 43 s on 16 vCPUs (Intel Xeon).", "r²SCAN DFPT permittivity and Born charges with their ground state (24 atoms, 36 k-points, further k-points of its own for the field's response): 55 s on 4 vCPUs (Intel Xeon 6975P-C).", "Together these used 2.6 vCPU-hours."]}}